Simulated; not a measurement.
{"formula": "AcScTeO6", "space_group": "P312", "property": "spin–orbit splittings at the band edges", "method": {"name": "r²SCAN with spin–orbit coupling", "program": "dft", "known_error": "In our tests on 11 semiconductors with no atom heavier than tellurium, r²SCAN's split-off energies were typically 5% under the measured ones (in Carrier and Wei, arXiv:cond-mat/0403409), while its gaps are usually too narrow, and its spin splittings have had only one test against measurement (Sakano et al., arXiv:1205.3005)."}, "notes": ["The bands, and so the gap, were made self-consistent with spin–orbit coupling, with no atom moved.", "Coordinates of k are in the reciprocal axes of the conventional cell.", "The remaining notes are on the crystal's structure and ground state.", "The gap in r²SCAN is typically 20 to 30% too narrow, by our tests."], "values": {"r²SCAN_gap_without_the_coupling_eV": 3.66, "r²SCAN_gap_with_the_coupling_eV": 3.61, "valence_top_at": "near k = (0.03, 0.01, 0)", "conduction_bottom_at": "Γ", "valence_spin_splitting_meV": 16, "valence_spin_splitting_coefficient_α_eV_Å": 0.19, "conduction_spin_splitting_meV": 0, "conduction_spin_splitting_coefficient_α_eV_Å": "under 0.05"}, "structure": {"cell": {"a": 5.372, "c": 5.314}, "sites": [["Sc", "1a", 0, 0, 0], ["Ac", "1d", "1/3", "2/3", 0.5], ["Te", "1e", "2/3", "1/3", 0], ["O", "6l", 0.3576, 0.0529, 0.7934]], "relaxed_in": "r²SCAN", "starting_structure": "a calculated one from the Alexandria database"}, "ground_state": {"method": "r²SCAN", "program": "dft", "energy_above_hull_meV_per_atom": 0, "magnetic_order": "none"}, "notes_on_the_results": {"notes": ["Without the coupling, the valence edge at Γ has three levels within 285 meV. With it, the second pair of levels there lies 281 meV lower than the first, and the third 393 meV lower. The closest fit to one threefold level has a split-off energy of 161 meV. That doesn't count as a value, since the fit misses one of the levels by 19 meV.", "Without the coupling, the conduction edge isn't a threefold level that lies clear of the other bands, so it gets no split-off energy.", "Spins at the valence edge: the band's two branches lie 16 meV apart. The edge lies 0.044 Å⁻¹ from Γ, where time reversal makes them meet, and 4.1 meV higher than the band there. Near Γ they part by 2αk, with a linear coefficient α of 0.19 eV Å across [0 0 1] and 0.05 along it. The spins point towards the point or away from it, in a radial pattern, one way where k lies along [0 0 1] and the other way where it lies across that. Their component along any one axis makes up at most 48% of their squared length, with each direction of k weighted by its splitting squared. Rashba's pattern makes up 0% of the spins' squared length, with the same weights.", "Spins at the conduction edge: the band's two branches lie within 1 meV of each other. Near Γ they have no splitting that is linear in k, or one with a coefficient under 0.05 eV Å. The fit gives about 0.005, which is too small to be resolved here."]}, "run_times": {"this_property": ["r²SCAN+SOC single point with band energies (9 atoms, 81 k-points, with a search for the band edges over many further k-points): 58 s on 16 vCPUs (Intel Xeon)."]}}